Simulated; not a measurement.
{"formula": "Cs3Ca2NpSe6", "space_group": "C2/m", "property": "relaxed structure and formation energy", "method": {"name": "r²SCAN+rVV10", "program": "dft", "known_error": "On compounds of Pa to Cm in our tests, with or without rVV10, it missed over 50 measured formation enthalpies by 0.07 to 0.08 eV per atom and 147 volumes by 2.2% on average."}, "notes": ["A learned potential took the relaxation's first steps, and DFT finished it. No distortion of lower symmetry was looked for, except any that an order of spins or orbitals brings, so the crystal may be unstable against one.", "The hull is built from a list of measured and predicted phases of these elements, in the same method. Most of those were relaxed by a learned potential and then loosely by DFT, which in a few left the potential's cell as it was.", "In our tests the cohesive energies of Th to Cm missed by up to 1 eV per atom.", "A label such as Cs1 counts that element's sites, in the structure's order.", "The formation energy is relative to bcc Cs, fcc Ca, α-Np and trigonal Se.", "Our list of phases has no other structure of this formula, so none was compared.", "A partly filled 5f shell has several states in r²SCAN, and a calculation can end in one that is up to 0.1 eV per atom above the lowest, with another gap and another ranking of the magnetic orders.", "The moments on neptunium are the spins alone, without the orbital moment, which opposes the spin and is usually as large or larger. The real moments on neptunium, and their order, may be quite different, or they may vanish.", "Neptunium has no stable isotope, so this crystal is radioactive.", "r²SCAN+rVV10 can choose the wrong magnetic order, or give one to a crystal that really has none."], "values": {"formation_energy_eV_per_atom": -1.747, "energy_above_hull_meV_per_atom": 37, "cohesive_energy_eV_per_atom": 4.07, "band_gap_eV": 0.73, "gap_is_direct": true, "least_direct_gap_eV": 0.73, "density_g_per_cm3": 5.05, "volume_Å3_per_atom": 32.59, "magnetic_order": "antiferromagnetic", "kind_of_order_is_decided_in_this_method": true, "net_moment_μB_per_formula_unit": 0.0, "dimensions_of_bonding": 3, "is_polar": false, "nearest_neighbours_Å": {"Np–Se": 2.78, "Ca–Se": 2.97, "Cs–Se": 3.53}, "neighbours": {"Cs1": "6 Se (4 at 3.53 and 2 at 3.67 Å)", "Cs2": "6 Se (2 at 3.53, 2 at 3.56 and 2 at 3.63 Å)", "Ca": "6 Se (2 at 2.97, 2 at 2.98 and 2 at 2.99 Å) [CaSe₆ octahedron, angles 81 to 95°]", "Np": "6 Se (4 at 2.78 and 2 at 2.79 Å) [NpSe₆ octahedron]", "Se1": "1 Np at 2.79 Å, 2 Ca at 2.99 Å and 3 Cs (2 at 3.56 and 1 at 3.67 Å)", "Se2": "1 Np at 2.78 Å, 2 Ca at 2.97 and 2.98 Å and 3 Cs (2 at 3.53 and 1 at 3.63 Å)"}, "lowest_mixture_of_other_formulas": [{"formula": "Cs3CaNp2Se6", "space_group": "C2/m", "share_of_atoms": 0.5, "formation_energy_eV_per_atom": -1.81, "structure_is_from": "Alexandria"}, {"formula": "CaSe", "space_group": "Fm-3m", "share_of_atoms": 0.25, "formation_energy_eV_per_atom": -2.337, "structure_is_from": "the Materials Project"}, {"formula": "Cs2Se2", "space_group": "Pbam", "share_of_atoms": 0.25, "formation_energy_eV_per_atom": -1.179, "structure_is_by_analogy": true}], "energy_above_that_mixture_meV_per_atom": 37}, "structure": {"cell": {"a": 7.378, "b": 12.761, "c": 8.66, "beta": 106.39}, "sites": [["Cs", "2a", 0, 0, 0], ["Cs", "4g", 0, 0.3255, 0], ["Ca", "4h", 0, 0.1658, 0.5], ["Np", "2d", 0, 0.5, 0.5], ["Se", "4i", 0.2523, 0, 0.6908], ["Se", "8j", 0.2182, 0.3439, 0.6864]], "relaxed_in": "r²SCAN+rVV10", "before_relaxation": {"source": "a calculated one from the Alexandria database", "space_group": "C2/m", "cell": {"a": 7.517, "b": 13.006, "c": 8.687, "beta": 106.67}, "sites": [["Cs", "2a", 0, 0, 0], ["Cs", "4g", 0, 0.3267, 0], ["Ca", "4h", 0, 0.1659, 0.5], ["Np", "2d", 0, 0.5, 0.5], ["Se", "4i", 0.2527, 0, 0.6874], ["Se", "8j", 0.2167, 0.3447, 0.6841]]}}, "notes_on_the_results": {"notes": ["Through its 6 Se, Ca shares edges with 3 Ca and 3 Np. Through its 6 Se, Np shares edges with 6 Ca. That count leaves out Cs.", "Its gap is called direct or indirect in the zone of the magnetic cell, which is twice as large as the crystal's primitive cell and folds its bands. r²SCAN puts the filled 5f levels of neptunium too high and the empty ones too low, so the real gap may be much wider than r²SCAN's.", "Its bands and formation energy have no values with spin–orbit coupling, since the further runs for that didn't find the crystal's gap again, even without the coupling. In r²SCAN+rVV10 their gaps are 0.76 eV with it and 0.80 eV without it, on their own k-mesh."]}, "run_times": {"relaxation_and_ground_state": ["The learned potential PET-OMat, first guess at the structure, which DFT may not use (12 atoms): 12 s on 4 vCPUs (AMD EPYC).", "r²SCAN+rVV10 single point, 5 runs (12 atoms): from 42 s (32 k-points, light settings) to 3.0 min (3×3×3 k-mesh, spin-polarised) on 4 vCPUs, summing to 7.1 min.", "r²SCAN+rVV10 single point, 11 runs (spin-polarised): from 29 s (12 atoms, 42 k-points, light settings) to 2.3 min (12 atoms, 100 k-points) on 16 vCPUs, summing to 12 min.", "r²SCAN+rVV10 relaxation, 2 runs (12 atoms, spin-polarised): 72 s (48 k-points, 5 steps) and 1.9 min (100 k-points, 2 steps) on 16 vCPUs (AMD EPYC).", "r²SCAN+rVV10 single point with band energies, 3 runs (24 atoms, spin-polarised): from 2.4 min (16 k-points, bands at 11 k-points) to 3.4 min (60 k-points, bands at 51 k-points) on 16 vCPUs, summing to 8.3 min.", "r²SCAN+rVV10+SOC single point with band energies (24 atoms, 16 k-points, bands at 11 k-points): 9.7 min on 16 vCPUs (AMD EPYC).", "Together these used 9.3 vCPU-hours."]}}